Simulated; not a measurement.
{"formula": "La3Cu3Ag", "space_group": "C2/m", "property": "electric field gradients and quadrupole couplings", "method": {"name": "r²SCAN", "program": "dft", "known_error": "In our tests on 74 crystals, 83 quadrupole couplings of various elements lay typically 10% from the measured ones, and within 25% four times in five, though small ones can be far off."}, "notes": ["The gradients are for atoms at rest. Vzz is the tensor's principal value of largest size. A coupling is the size of eQVzz/h, for the isotope's tabulated quadrupole moment Q (Stone, IAEA, INDC(NDS)-0833, 2021). A site's number counts its element's sites in the structure's order.", "At La1, La2, La3 and Ag, a coarser mesh of k-points may change the gradient by up to a quarter, or by 0.04 × 10²¹ V/m² where it is small."], "caution": "Some of these results are doubtful; see the notes after them.", "values": {"sites": {"La1": {"Vzz_1e21_V_per_m2": 5.03, "asymmetry": 0.82, "isotope": "139La", "quadrupole_coupling_size_MHz": 25.1, "highest_NQR_line_MHz": 4.99}, "La2": {"Vzz_1e21_V_per_m2": 8.58, "asymmetry": 0.1, "isotope": "139La", "quadrupole_coupling_size_MHz": 42.7, "highest_NQR_line_MHz": 9.15}, "La3": {"Vzz_1e21_V_per_m2": 8.01, "asymmetry": 0.02, "isotope": "139La", "quadrupole_coupling_size_MHz": 39.9, "highest_NQR_line_MHz": 8.55}, "Cu1": {"Vzz_1e21_V_per_m2": 4.58, "asymmetry": 0.57, "Vzz_axis": "at 90° to its shortest bond (to Cu)", "isotope": "63Cu", "quadrupole_coupling_size_MHz": 24.4, "highest_NQR_line_MHz": 12.8}, "Cu2": {"Vzz_1e21_V_per_m2": -4.65, "asymmetry": 0.24, "Vzz_axis": "at 31° to its shortest bond (to Cu)", "isotope": "63Cu", "quadrupole_coupling_size_MHz": 24.7, "highest_NQR_line_MHz": 12.5}, "Cu3": {"Vzz_1e21_V_per_m2": -4.52, "asymmetry": 0.43, "Vzz_axis": "at 29° to its shortest bond (to Cu)", "isotope": "63Cu", "quadrupole_coupling_size_MHz": 24.0, "highest_NQR_line_MHz": 12.4}, "Ag": {"Vzz_1e21_V_per_m2": 9.26, "asymmetry": 0.28}}}, "structure": {"cell": {"a": 10.547, "b": 4.42, "c": 15.241, "beta": 109.35}, "sites": [["La", "4i", 0.0468, 0, 0.3938], ["La", "4i", 0.1143, 0, 0.9245], ["La", "4i", 0.2444, 0, 0.2278], ["Cu", "4i", 0.3778, 0, 0.4561], ["Cu", "4i", 0.409, 0, 0.9222], ["Cu", "4i", 0.4627, 0, 0.7726], ["Ag", "4i", 0.253, 0, 0.6115]], "relaxed_in": "r²SCAN", "starting_structure": "a calculated one from the Alexandria database"}, "ground_state": {"method": "r²SCAN", "program": "dft", "energy_above_hull_meV_per_atom": 41, "magnetic_order": "none"}, "notes_on_the_results": {"notes": ["By Löwdin's projections, Cu1's d orbitals hold 9.74 electrons, and dxy + dx²−y² − (dxz + dyz)/2 − dz² is 0.00, with z along the axis of Vzz; Cu2's d orbitals hold 9.70 electrons, and dxy + dx²−y² − (dxz + dyz)/2 − dz² is −0.01, with z along the axis of Vzz; Cu3's d orbitals hold 9.71 electrons, and dxy + dx²−y² − (dxz + dyz)/2 − dz² is −0.01, with z along the axis of Vzz. These counts move charge from anions to cations, so they compare only between sites with like neighbours, and to about 0.03 electron. A positive imbalance makes Vzz more positive, but uneven p orbitals, which aren't counted, often outweigh it.", "Where the asymmetry is near 1, Vzz's sign and axis say little."]}, "run_times": {"this_property": ["r²SCAN single point with electric field gradients, 2 runs (14 atoms): 16 s (288 k-points) and 92 s (720 k-points) on 16 vCPUs.", "r²SCAN single point (14 atoms, 288 k-points): 35 s on 16 vCPUs (AMD EPYC).", "Together these used 38 vCPU-minutes."]}}